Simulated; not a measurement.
{"formula": "GaF3", "space_group": "R-3c", "property": "point defect", "of": {"defect": "Ge on Ga's site"}, "method": {"name": "HSE06 supercell at one k-point, with the atoms held where r²SCAN left them after a search in PBEsol, and corrected for its size", "program": "VASP 6.6.1, with our DFT code for the band gap and the permittivities, and pydefect 0.10.1 for the correction"}, "notes": ["Charges from +1 to −1 were calculated, in a supercell of 64 atoms whose images lie 9.9 Å apart. There, at one mean-value k-point, away from Γ, VASP relaxed nine defect structures with PBEsol, and then, with r²SCAN, the best at each charge that the defect held. A relaxation stops, often at its first step in the second functional, once it is predicted to gain under 4 meV more in the first or 8 meV in the second, and that gain is counted. One that runs out of steps may have up to 50 meV left. The size correction (after Kumagai and Oba) uses a static permittivity of 5.8 to 6.6 by axis.", "Only the nearest neighbours are listed, so longer bonds may be left out.", "The remaining notes are on the crystal's structure and ground state.", "The gap of a halide in r²SCAN is typically 25 to 35% too narrow, by our tests."], "caution": "Some of these results are doubtful; see the notes after them.", "structure": {"cell": {"a": 4.936, "c": 13.1}, "sites": [["Ga", "6b", 0, 0, 0], ["F", "18e", 0.3805, 0, 0.25]], "relaxed_in": "r²SCAN", "starting_structure": "a measured one from the Crystallography Open Database"}, "values": {"host_band_gap_eV": 7.75, "stable_charges": [1, -1], "transition_levels": [{"charges": "+1/-1", "above_valence_band_eV": 6.41, "below_conduction_band_eV": 1.34}]}, "ground_state": {"method": "r²SCAN", "program": "our DFT code", "energy_above_hull_meV_per_atom": 0, "magnetic_order": "none"}, "notes_on_the_results": {"notes": ["VASP then ran HSE06 on three of the defect's structures and on the perfect cell, with the atoms held. Those are the states that were stable in r²SCAN or might become so, and the hybrid hasn't tested any other charge. The valence-band top is the perfect cell's highest level, moved by r²SCAN's step from its k-point to the true top, and the gap of 7.7 eV is HSE06's by our DFT code.", "As the Fermi level rises through the gap, the defect's charge goes from +1 to −1. (+1/−1) lies 6.41 eV above the valence-band top and 1.34 eV below the conduction-band bottom. It takes more than one electron at once (negative U), and there the charge 0 lies 0.27 eV higher.", "Counting from the valence-band top, the study from r²SCAN's energies, in the same gap, has (+1/−1) at 6.43 eV.", "At a charge of +1, it has 6 F at 1.81 Å, where Ga had 6 F at 1.89 Å. At a charge of −1, it has 6 F at 2.15 Å, where Ga had 6 F at 1.89 Å.", "HSE06 often makes so wide a gap too narrow, by a few tenths of an eV or, in the widest, by over 2 eV, so levels may lie further from one edge or both than is given, and one just inside the true gap may be missed."], "on_the_method": {"known_error": "Twenty donors' levels were 0.13 eV from measured ones on average, but the eight deeper than 0.1 eV were 0.3 off and the worst 1.2."}}, "run_times": {"this_property": ["Our DFT code, r²SCAN single point (8 atoms, 100 k-points): 3 s on 4 vCPUs (AMD EPYC 9R45).", "Our DFT code, HSE06 single point with band energies (8 atoms, 4×4×4 k-mesh, bands at 2 k-points): 14 s on 16 vCPUs (Intel Xeon).", "Our DFT code, r²SCAN single point with band energies (8 atoms, 6×6×6 k-mesh, bands at 4 k-points): 5 s on 4 vCPUs (Intel Xeon).", "Our DFT code, r²SCAN DFPT Γ-point phonons, permittivity and Born charges with their ground state (8 atoms, 100 k-points, further k-points of its own for the field's response): 25 s on 4 vCPUs (AMD EPYC).", "pydefect, finite-size charge corrections, 10 runs: 2 to 3 s each on 4 vCPUs, summing to 23 s.", "Its runs, timed or not, include those on the perfect crystal, and the semilocal search for the defect's structures."]}}